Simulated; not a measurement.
{"material": "amorphous SiO₂/largely crystalline HfO₂ with an oxide layer of 50% Ba and 50% Po", "family": "dipole layers between amorphous silica and largely crystalline hafnia", "design": {"dopant": "Ba", "codopant": "Po", "share": 50}, "added_cations_1e14_per_cm2": {"Ba": 3.63, "Po": 3.63}, "method": "Learned potentials made this structure. NEP89 quenched the two films, and PET-MAD relaxed them, and then, with every mass set to 25 u, melted the middle of the stack at 5000 K, held it at 3200 K for 4.5 ps, cooled it to 1400 K in 9 ps and then to 100 K, and relaxed it. r²SCAN at 500 eV (PAW, Γ point, dipole correction) then relaxed it for up to 12 steps, towards 0.12 eV/Å. Atoms tagged 0 stayed where the potentials put them, and those tagged 2 moved as one body. The undoped stacks' and crystalline oxides' values were calculated beforehand in the DFT code, with the same PAW files. A threshold shift is the vacuum step of a blank, which is the same stack with a layer of HfO₂, less this stack's.", "check_against_measurements": "This method missed its check: for six elements, differences between mean shifts were 0.32 V off, where 0.25 was allowed and predicting no change gives 0.44. That supports a large change's direction, and not its size. The other quantities are unchecked. No measured shift was compared for Ba. No measured shift was compared for Po.", "limits": "There is no silicon channel, gate metal or fixed charge, and the layer was put at the interface by hand. The potentials have no explicit long-range electrostatics. PET-MAD's energies favour large dipoles more than r²SCAN's do, so it probably exaggerates differences between layers. The slab's free faces can set its gap. The melt's height is fixed by an assumed volume for each oxide, which the added thickness mostly repeats.", "note": "This is one small glass. Its step scatters from glass to glass by 0.6 to 1.2 V, depending on the layer, so only the mean of many is a prediction. A state's shares are as the DFT code divides it among the atoms, and another division would give other shares.", "zero_of_the_shifts": "The blank only adds HfO₂ to HfO₂, which should shift nothing, yet its vacuum step lies 0.26 ± 0.05 V from that of the stack with no layer, for an unknown cause. So the zero of these shifts is unsure by about that much, and those from the blank were mostly more negative than the measured ones.", "threshold_shift_of_all_cells_V": {"mean": -1.152, "standard_error": 0.073, "cells": 127, "mean_from_the_stack_with_no_layer": -0.888}, "r2SCAN": {"vacuum_step_hafnia_less_silica_eV": 0.132, "slab_gap_eV": 2.905, "highest_filled_state_shares": {"O": 0.95, "Si": 0.0, "Hf": 0.05, "Po": 0.0, "Ba": 0.0}, "lowest_empty_state_shares": {"O": 0.44, "Si": 0.01, "Hf": 0.03, "Po": 0.44, "Ba": 0.08}, "threshold_shift_V": -1.498, "largest_force_left_eV_per_angstrom": 0.105, "dopants": {"Ba": {"effective_coordination_number": 6.25, "oxygen_bond_angstrom": 2.765, "share_of_its_oxygens_on_Si": 0.22, "share_of_its_oxygens_on_Hf": 0.78}, "Po": {"effective_coordination_number": 3.4, "oxygen_bond_angstrom": 2.045, "share_of_its_oxygens_on_Si": 0.23, "share_of_its_oxygens_on_Hf": 0.69}}, "Si_O_Si_bridges": 44, "oxygens_on_one_Si": 8, "O_O_bonds": 0}, "structure_from_the_learned_potentials": {"cell_angstrom": [10.5, 10.5, 30.0], "elements": "O O O O O Si Si O Si Si Si Si O O O O O O Si O O O Si O Si Si O Si Si O O O O O O Si O O O O Si O O O O Si Si Si O O O Si Si Si O O O O O O O Si O O O Si O O Si Si O O Hf O O O Hf Hf O O O O Hf O O Hf O O Hf O Hf O O O Hf O O O O O Hf Hf O O O O O O O Hf O O O O O O O Hf Hf Hf Hf O O O O O Hf O O Hf Hf O O Hf Hf O O Hf Hf O Hf Hf O O O Po O O O Po O Ba O O Ba O Ba O O Po O O Ba Po", "tags": "00011101110100101100001110110011101000110001010010101100001001111000111112211211212111211122221112222112222221121112112221112222221211211211122111111111111111111111", "positions_angstrom": [[0.65, 7.372, 8.856], [7.923, 1.244, 9.085], [8.606, 9.774, 6.072], [1.964, 2.855, 13.347], [4.648, 1.843, 11.803], [7.608, 7.052, 10.23], [7.054, 9.508, 6.514], [6.552, 8.069, 10.897], [7.845, 2.848, 9.422], [6.235, 8.388, 12.486], [3.577, 5.791, 7.447], [3.064, 0.096, 15.155], [9.646, 9.429, 8.379], [1.666, 3.479, 5.52], [9.082, 7.738, 10.417], [0.365, 2.667, 7.618], [4.613, 6.292, 15.833], [3.366, 6.705, 11.224], [6.63, 6.561, 7.25], [2.725, 1.775, 7.141], [2.504, 6.864, 6.848], [7.392, 6.573, 8.694], [1.418, 1.335, 13.251], [1.039, 1.069, 11.695], [5.369, 3.173, 11.183], [6.426, 0.661, 8.822], [5.565, 0.259, 10.081], [7.887, 4.342, 11.888], [10.016, 9.482, 6.811], [9.395, 3.806, 5.747], [8.625, 3.372, 10.762], [7.584, 5.723, 11.133], [3.16, 10.23, 10.926], [0.58, 0.2, 6.628], [9.055, 9.273, 19.817], [1.262, 1.297, 7.631], [8.175, 3.65, 8.06], [7.003, 2.709, 5.821], [6.268, 2.993, 9.849], [4.336, 4.297, 10.745], [0.353, 3.848, 6.471], [1.536, 0.612, 9.06], [5.041, 6.431, 7.538], [5.329, 9.787, 12.461], [3.737, 4.37, 6.701], [3.732, 6.676, 12.833], [5.783, 1.675, 6.13], [3.136, 2.977, 6.136], [6.458, 3.625, 12.325], [4.432, 2.27, 5.403], [6.93, 8.555, 17.144], [7.929, 3.869, 6.473], [3.081, 5.282, 10.471], [1.618, 0.062, 10.573], [6.676, 9.743, 8.087], [6.801, 7.912, 6.345], [5.627, 1.62, 7.764], [6.175, 0.134, 5.688], [5.268, 7.167, 13.011], [0.434, 5.36, 7.088], [0.163, 8.031, 6.395], [10.233, 8.483, 9.561], [0.654, 9.246, 10.656], [1.713, 7.074, 18.816], [2.768, 7.577, 13.764], [0.928, 6.899, 7.301], [2.892, 5.455, 8.878], [7.207, 5.324, 6.363], [4.624, 0.251, 11.363], [1.989, 4.395, 12.893], [1.824, 4.593, 11.258], [3.42, 5.11, 13.272], [7.141, 2.781, 17.866], [1.502, 0.282, 22.584], [10.246, 8.387, 24.594], [7.183, 7.047, 20.847], [8.46, 5.341, 20.452], [3.249, 1.698, 23.068], [3.926, 8.331, 17.451], [10.04, 1.532, 20.841], [6.751, 0.328, 24.539], [8.655, 4.696, 13.236], [10.247, 6.947, 23.071], [6.637, 1.394, 21.018], [2.911, 6.861, 21.041], [0.09, 6.416, 17.387], [4.998, 8.061, 22.781], [1.77, 6.102, 16.259], [1.324, 5.616, 20.405], [4.118, 0.513, 18.439], [4.999, 9.534, 24.169], [8.51, 5.533, 22.585], [3.249, 0.329, 24.541], [8.496, 8.059, 22.783], [2.989, 7.498, 15.81], [0.759, 5.058, 13.671], [6.787, 4.335, 20.786], [6.745, 8.387, 24.597], [4.998, 2.812, 22.777], [6.75, 5.577, 24.54], [4.999, 4.284, 24.168], [3.824, 7.235, 19.302], [5.775, 6.732, 18.583], [10.252, 5.578, 24.544], [3.249, 5.579, 24.542], [3.25, 8.389, 24.595], [8.51, 0.281, 22.585], [1.501, 5.531, 22.585], [10.251, 0.327, 24.542], [10.238, 2.911, 19.194], [3.655, 1.943, 20.929], [8.499, 2.81, 22.782], [0.878, 4.593, 18.602], [4.064, 9.017, 20.172], [8.515, 3.964, 18.772], [1.498, 8.06, 22.784], [1.118, 1.314, 18.667], [7.544, 8.094, 19.215], [3.247, 6.949, 23.07], [6.746, 6.948, 23.071], [1.499, 9.534, 24.17], [4.639, 10.33, 15.408], [9.487, 5.329, 15.95], [5.545, 2.614, 19.025], [5.004, 0.285, 22.584], [10.251, 3.137, 24.592], [8.499, 9.533, 24.17], [6.747, 3.138, 24.593], [1.502, 2.81, 22.78], [1.501, 4.283, 24.169], [8.356, 0.531, 20.369], [3.251, 3.138, 24.594], [10.115, 8.002, 16.343], [4.86, 0.411, 20.301], [6.748, 1.7, 23.069], [10.312, 6.788, 20.939], [8.808, 6.596, 18.635], [8.502, 4.283, 24.169], [5.287, 9.891, 17.422], [6.061, 4.334, 17.17], [4.96, 3.696, 20.617], [10.25, 1.696, 23.068], [5.0, 5.534, 22.583], [3.719, 4.935, 19.649], [6.515, 1.017, 16.684], [6.131, 1.767, 14.74], [7.536, 8.527, 13.412], [0.205, 1.031, 14.285], [8.641, 1.469, 18.589], [9.722, 3.683, 14.855], [6.498, 9.966, 19.275], [10.214, 7.242, 13.563], [7.82, 2.868, 15.592], [10.218, 4.208, 20.766], [3.275, 3.765, 17.224], [0.006, 2.755, 16.801], [1.214, 9.443, 20.336], [4.655, 2.891, 15.136], [2.493, 1.379, 16.061], [0.652, 0.821, 16.771], [2.74, 0.425, 13.605], [2.132, 9.394, 15.693], [8.452, 9.658, 15.506], [6.435, 6.245, 16.683]]}, "structure_after_r2SCAN": {"cell_angstrom": [10.5, 10.5, 30.0], "elements": "O O O O O Si Si O Si Si Si Si O O O O O O Si O O O Si O Si Si O Si Si O O O O O O Si O O O O Si O O O O Si Si Si O O O Si Si Si O O O O O O O Si O O O Si O O Si Si O O Hf O O O Hf Hf O O O O Hf O O Hf O O Hf O Hf O O O Hf O O O O O Hf Hf O O O O O O O Hf O O O O O O O Hf Hf Hf Hf O O O O O Hf O O Hf Hf O O Hf Hf O O Hf Hf O Hf Hf O O O Po O O O Po O Ba O O Ba O Ba O O Po O O Ba Po", "tags": "00011101110100101100001110110011101000110001010010101100001001111000111112211211212111211122221112222112222221121112112221112222221211211211122111111111111111111111", "positions_angstrom": [[0.65, 7.372, 8.856], [7.923, 1.244, 9.085], [8.606, 9.774, 6.072], [1.754, 3.075, 13.221], [4.632, 1.888, 11.787], [7.576, 7.094, 10.219], [7.054, 9.508, 6.514], [6.554, 8.162, 10.856], [7.824, 2.86, 9.423], [6.234, 8.472, 12.453], [3.577, 5.791, 7.447], [2.902, 0.425, 15.107], [9.646, 9.429, 8.379], [1.666, 3.479, 5.52], [9.07, 7.733, 10.404], [0.365, 2.667, 7.618], [4.523, 6.674, 15.755], [3.431, 6.815, 11.155], [6.63, 6.561, 7.25], [2.725, 1.775, 7.141], [2.504, 6.864, 6.848], [7.392, 6.573, 8.694], [1.23, 1.547, 13.173], [0.918, 1.162, 11.615], [5.338, 3.22, 11.17], [6.426, 0.661, 8.822], [5.514, 0.288, 10.053], [7.836, 4.415, 11.848], [10.016, 9.482, 6.811], [9.395, 3.806, 5.747], [8.589, 3.419, 10.752], [7.429, 5.752, 11.074], [3.108, 10.294, 10.97], [0.58, 0.2, 6.628], [8.944, 9.727, 19.706], [1.262, 1.297, 7.631], [8.175, 3.65, 8.06], [7.003, 2.709, 5.821], [6.241, 3.016, 9.836], [4.286, 4.333, 10.769], [0.353, 3.848, 6.471], [1.536, 0.612, 9.06], [5.041, 6.431, 7.538], [5.315, 9.856, 12.447], [3.737, 4.37, 6.701], [3.716, 6.843, 12.786], [5.783, 1.675, 6.13], [3.136, 2.977, 6.136], [6.432, 3.662, 12.311], [4.432, 2.27, 5.403], [6.808, 8.988, 17.031], [7.929, 3.869, 6.473], [3.081, 5.376, 10.472], [1.571, 0.107, 10.588], [6.676, 9.743, 8.087], [6.801, 7.912, 6.345], [5.627, 1.62, 7.764], [6.175, 0.134, 5.688], [5.276, 7.249, 12.975], [0.434, 5.36, 7.088], [0.163, 8.031, 6.395], [10.23, 8.481, 9.566], [0.635, 9.266, 10.661], [1.561, 7.517, 18.671], [2.775, 7.839, 13.635], [0.928, 6.899, 7.301], [2.892, 5.455, 8.878], [7.207, 5.324, 6.363], [4.589, 0.301, 11.356], [1.868, 4.628, 12.85], [1.754, 4.805, 11.214], [3.311, 5.308, 13.244], [7.007, 3.203, 17.804], [1.35, 0.769, 22.476], [10.095, 8.874, 24.486], [7.053, 7.532, 20.725], [8.32, 5.808, 20.364], [3.098, 2.186, 22.96], [3.793, 8.723, 17.347], [9.885, 2.003, 20.743], [6.599, 0.816, 24.431], [8.616, 4.842, 13.15], [10.096, 7.434, 22.963], [6.502, 1.885, 20.89], [2.727, 7.392, 20.916], [-0.023, 6.824, 17.317], [4.846, 8.549, 22.672], [1.617, 6.505, 16.116], [1.183, 6.094, 20.315], [4.008, 1.001, 18.317], [4.847, 10.022, 24.061], [8.358, 6.02, 22.477], [3.097, 0.816, 24.432], [8.344, 8.546, 22.675], [2.894, 7.851, 15.701], [0.67, 5.329, 13.632], [6.649, 4.813, 20.704], [6.593, 8.875, 24.489], [4.847, 3.3, 22.669], [6.598, 6.065, 24.432], [4.847, 4.771, 24.06], [3.705, 7.677, 19.194], [5.664, 7.155, 18.481], [10.1, 6.065, 24.436], [3.097, 6.067, 24.434], [3.098, 8.876, 24.487], [8.358, 0.769, 22.477], [1.349, 6.019, 22.477], [10.099, 0.814, 24.434], [10.098, 3.36, 19.127], [3.52, 2.421, 20.815], [8.348, 3.297, 22.674], [0.74, 5.031, 18.498], [3.981, 9.479, 20.003], [8.377, 4.389, 18.708], [1.346, 8.547, 22.676], [1.064, 1.75, 18.635], [7.443, 8.553, 19.1], [3.096, 7.436, 22.961], [6.595, 7.436, 22.963], [1.348, 10.021, 24.062], [4.481, 10.688, 15.358], [9.387, 5.695, 15.853], [5.388, 3.125, 18.934], [4.852, 0.773, 22.476], [10.099, 3.624, 24.484], [8.348, 10.02, 24.062], [6.596, 3.626, 24.485], [1.35, 3.297, 22.672], [1.35, 4.77, 24.061], [8.217, 0.971, 20.284], [3.1, 3.625, 24.486], [9.941, 8.382, 16.226], [4.737, 0.901, 20.198], [6.596, 2.187, 22.961], [10.174, 7.271, 20.817], [8.662, 7.016, 18.513], [8.351, 4.771, 24.061], [5.147, 10.292, 17.362], [6.032, 4.756, 17.015], [4.827, 4.191, 20.572], [10.099, 2.184, 22.96], [4.848, 6.022, 22.475], [3.574, 5.416, 19.586], [6.366, 1.427, 16.622], [6.014, 2.173, 14.714], [7.541, 8.625, 13.359], [0.0, 1.282, 14.18], [8.54, 1.895, 18.484], [9.65, 4.017, 14.828], [6.388, 10.421, 19.188], [10.196, 7.572, 13.654], [7.734, 3.204, 15.489], [10.085, 4.681, 20.676], [3.219, 4.042, 17.258], [-0.082, 3.108, 16.746], [1.087, 9.854, 20.29], [4.555, 3.304, 15.075], [2.321, 1.715, 15.984], [0.535, 1.199, 16.818], [2.584, 0.702, 13.549], [1.977, 9.701, 15.601], [8.327, 10.071, 15.351], [6.335, 6.681, 16.597]]}, "run_times": ["melt and quench of 2 cells with the learned potential PET-MAD, 64 runs (164 atoms): 2,503 to 6,316 s each on 4 vCPUs (AMD EPYC, Intel Xeon).", "r²SCAN relaxation, 127 runs (164 atoms): 469 to 2,619 s each on 16 vCPUs (AMD EPYC, Intel Xeon).", "HSE06 single point, 4 runs (164 atoms): 750 to 1,124 s each on 16 vCPUs (AMD EPYC, Intel Xeon)."]}